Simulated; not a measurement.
{"formula": "Y3Mg2RuIr2Zn", "space_group": "Amm2", "property": "Bader charges", "method": {"name": "r²SCAN, with Bader's analysis of the density", "program": "our DFT code", "known_error": "In our tests on over 100 crystals, our DFT code's and VASP's mean charges of an element differed by 0.01 e in the median, and by about 0.3 e at most, in perchlorates, where our DFT code's match a calculation with all the electrons."}, "notes": ["A Bader charge is not an oxidation state: in a salt it's usually smaller, and in an alloy it also counts how the atoms share the space.", "Our own script averages the atoms' charges, and gives any maximum of the density on a bond between two like atoms of a non-metal or metalloid to those atoms.", "Electrons between the atoms, as in an electride, count as an atom's unless the density has a maximum there.", "The values leave out spin–orbit coupling."], "structure": {"cell": {"a": 4.01, "b": 12.437, "c": 7.157}, "sites": [["Y", "2a", 0, 0, 0], ["Y", "4d", 0, 0.2017, 0.3691], ["Mg", "4e", 0.5, 0.1211, 0.6977], ["Ru", "2a", 0, 0, 0.5606], ["Ir", "4e", 0.5, 0.1657, 0.0756], ["Zn", "2b", 0.5, 0, 0.3336]], "relaxed_in": "r²SCAN", "starting_structure": "a calculated one from the Open Quantum Materials Database"}, "values": {"mean_charges_e": {"Y": 1.63, "Mg": 1.46, "Ru": -2.6, "Ir": -2.51, "Zn": -0.19}, "mean_basin_volumes_Å3": {"Y": 15.5, "Mg": 6.7, "Ru": 34.2, "Ir": 33.8, "Zn": 16.8}}, "ground_state": {"method": "r²SCAN", "program": "our DFT code", "energy_above_hull_meV_per_atom": 39, "magnetic_order": "none"}, "run_times": {"this_property": ["Our DFT code, r²SCAN single point with Bader charges (9 atoms, 528 k-points): 50 s on 4 vCPUs (AMD EPYC)."]}}